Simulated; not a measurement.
{"material": "amorphous Al₀.₇Y₀.₃O₁.₅ on monolayer WSe₂", "family": "amorphous insulators on monolayer channels", "design": {"channel": "WSe2", "host": "Al", "guest": "Y", "share": 0.3, "nitrogen": 0}, "what": "one periodic stack of amorphous Al₀.₇Y₀.₃O₁.₅ and monolayer WSe₂, with two interfaces", "formula": "Al38W12Y16H8O85Se24", "method": "A stack is periodic, with one perfect trigonal prismatic sheet of 12 formula units between the two faces of a film of the insulator. The film was melted and quenched alone by the learned potential PET-MAD, with every mass set to 25 u, and four hydrogens on each face, which extra anions balance (two H₂O in an oxide). Restraints kept it within 21 Å, the anions apart, and each hydrogen on an anion near its face. That potential, with D3's dispersion, laid the sheet on the film and set the stack's height. Then r²SCAN+rVV10 relaxed its atoms for up to about eight steps at Γ, and r²SCAN at one other k-point lined up the sheet and the film's middle by the potentials at their atoms. The insulator's edges are medians over 6 cells of the glass alone, which PET-MAD quenched and r²SCAN relaxed. They are from PBE0 with 1/ε∞ of exact exchange, in one snapshot of PET-MAD's zero-point and 300 K vibrations. The sheet is cut from the 2H crystal, as r²SCAN+rVV10 relaxes that. Its edges are the free sheet's in HSE06, each moved as spin–orbit coupling moves r²SCAN's. The code is our DFT code, but for the crystal, the spin–orbit shifts and the glass's ε∞, which are VASP's.", "check_against_measurements": {"summary": "This method failed its check, against 20 barriers for holes by photoemission on MoS₂ and WS₂ of one or more layers. A change of insulator was 1.31 eV off (root mean square), where 0.5 was allowed and predicting no change gives 1.28. The values were 1.0 eV off, and the worst, one each of TiO₂ and ZnO, 2.5 eV. Three changes of channel on silica were 0.95 eV off, against 0.57. Six conduction edges by internal photoemission were from 0.4 eV too low to 1.4 eV too high. These figures are from before hydrogen was tethered to the anions in the melt. The channel's gap, which the barrier for electrons subtracts, is unchecked, as are the density, the permittivity and the bonds.", "properties": {}}, "caveats": ["The barriers rest on the dipoles of the film's faces, which the potential and the assumed amount of hydrogen set, and the standard errors leave that out. The potential feels no long-range field, and nothing keeps a film unpolarised. So a stack's barriers are for the film's middle, between faces whose own can differ by 2 eV. An insulator that is grown on a sheet may meet it quite differently, and its screening of the sheet's gap isn't included.", "A stack has a gap if r²SCAN gives it over 0.3 eV at its one k-point. The others are averaged in, and the mean is unsound if they are the majority.", "By our own rule, a cell is partly crystallised if its cations' strongest Bragg peak is over half a perfect crystal's. Glassy ones have 0.15 to 0.4 of it, and some lie between.", "The hybrid's gaps of these glasses can miss those of real films by about 2 eV either way. Silica's is 9.9 eV against a measured 8.9 (Afanas'ev and Stesmans, 2000).", "The quick quench leaves defects in some films, such as molecules of water, or silicon with under four anions."], "this_stack": {"electron_barrier_ev": 1.952, "hole_barrier_ev": 2.861, "r2scan_gap_at_one_k_point_ev": 2.27}, "mean_of_all_stacks": {"electron_barrier_ev": 1.811, "hole_barrier_ev": 3.004, "percent_with_a_gap": 100.0}, "partly_crystallised": false, "strongest_bragg_peak_of_the_cations": 0.215, "closest_pair_across_without_hydrogen": {"atoms": "Se–O", "angstrom": 3.0}, "hydrogens_on_no_anion": 0, "oxygens_with_two_or_more_hydrogens": 0, "quench_ps": 14.7, "structure_from_learned_potential": {"lattice_angstrom": [[11.424, 0.0, 0.0], [-5.712, 9.894, 0.0], [0.0, 0.0, 26.869]], "sites_fractional": [["W", 0.1645, 0.6714, 0.052], ["Se", 0.8309, 0.3373, 0.9907], ["Se", 0.83, 0.3379, 0.1133], ["W", 0.3305, 0.005, 0.0526], ["Se", 0.9974, 0.6717, 0.9902], ["Se", 0.9977, 0.6711, 0.114], ["W", 0.1636, 0.1716, 0.053], ["Se", 0.8316, 0.8389, 0.9903], ["Se", 0.8307, 0.8388, 0.1144], ["W", 0.3316, 0.5054, 0.052], ["Se", 0.9979, 0.1715, 0.9905], ["Se", 0.9961, 0.1715, 0.1146], ["W", 0.4972, 0.8376, 0.0516], ["Se", 0.1645, 0.5043, 0.9905], ["Se", 0.164, 0.5048, 0.114], ["W", 0.4953, 0.3368, 0.053], ["Se", 0.1642, 0.0059, 0.9915], ["Se", 0.1637, 0.0047, 0.1149], ["W", 0.6638, 0.6739, 0.0524], ["Se", 0.3301, 0.337, 0.9907], ["Se", 0.3301, 0.3391, 0.1147], ["W", 0.8304, 0.0046, 0.0522], ["Se", 0.4979, 0.6717, 0.989], ["Se", 0.4968, 0.6721, 0.1141], ["W", 0.6631, 0.1708, 0.052], ["Se", 0.3303, 0.8388, 0.9901], ["Se", 0.3308, 0.8374, 0.1138], ["W", 0.8313, 0.5048, 0.0523], ["Se", 0.4964, 0.1714, 0.9905], ["Se", 0.4977, 0.1712, 0.1145], ["W", 0.9974, 0.8389, 0.0526], ["Se", 0.662, 0.505, 0.9926], ["Se", 0.6643, 0.5056, 0.114], ["W", 0.9975, 0.3377, 0.0524], ["Se", 0.6642, 0.0049, 0.9899], ["Se", 0.6633, 0.0044, 0.1138], ["Y", 0.6184, 0.2116, 0.3644], ["O", 0.4692, 0.5748, 0.7602], ["O", 0.0099, 0.5648, 0.4565], ["Al", 0.07, 0.9328, 0.6381], ["Al", 0.0521, 0.8023, 0.3524], ["O", 0.8414, 0.5433, 0.6439], ["O", 0.8145, 0.4324, 0.8098], ["O", 0.091, 0.1062, 0.4576], ["O", 0.5781, 0.4414, 0.609], ["Al", 0.8438, 0.3286, 0.7693], ["O", 0.0715, 0.9334, 0.3165], ["O", 0.9104, 0.82, 0.6611], ["O", 0.7397, 0.937, 0.6311], ["Al", 0.4507, 0.4004, 0.3796], ["O", 0.2263, 0.2076, 0.5472], ["Al", 0.3667, 0.0308, 0.5998], ["Al", 0.8202, 0.6539, 0.6839], ["O", 0.4502, 0.7798, 0.808], ["O", 0.8218, 0.3, 0.3911], ["Al", 0.6352, 0.9607, 0.3673], ["Al", 0.4038, 0.6528, 0.3504], ["O", 0.477, 0.5503, 0.3552], ["O", 0.4724, 0.9972, 0.7454], ["O", 0.7518, 0.3839, 0.3037], ["Al", 0.4005, 0.3137, 0.5701], ["O", 0.275, 0.6004, 0.3075], ["O", 0.4165, 0.3739, 0.4426], ["O", 0.9917, 0.8017, 0.5114], ["O", 0.3035, 0.0478, 0.411], ["O", 0.3992, 0.1945, 0.6156], ["O", 0.7193, 0.1835, 0.7395], ["Y", 0.7594, 0.5082, 0.5637], ["Al", 0.344, 0.6962, 0.4644], ["O", 0.8299, 0.9263, 0.495], ["O", 0.7119, 0.7217, 0.4203], ["O", 0.7298, 0.9784, 0.4222], ["Al", 0.5578, 0.1819, 0.7416], ["O", 0.4278, 0.4068, 0.6881], ["Y", 0.0992, 0.5658, 0.366], ["O", 0.8096, 0.2623, 0.632], ["Al", 0.7597, 0.5204, 0.3362], ["Y", 0.1667, 0.3202, 0.4914], ["O", 0.2606, 0.2312, 0.8227], ["O", 0.328, 0.2707, 0.3413], ["O", 0.1512, 0.5296, 0.6637], ["O", 0.9533, 0.6951, 0.85], ["Al", 0.6766, 0.8295, 0.4593], ["Y", 0.1913, 0.9699, 0.4817], ["O", 0.1596, 0.9782, 0.8837], ["Al", 0.0693, 0.1363, 0.706], ["O", 0.5736, 0.7944, 0.3461], ["Y", 0.5356, 0.6472, 0.8326], ["O", 0.5174, 0.3136, 0.5251], ["O", 0.9956, 0.3639, 0.32], ["Al", 0.7911, 0.8758, 0.6798], ["O", 0.0133, 0.4646, 0.8797], ["Al", 0.528, 0.6791, 0.709], ["O", 0.0283, 0.5787, 0.2768], ["O", 0.6745, 0.6853, 0.6806], ["O", 0.5125, 0.7503, 0.4815], ["Y", 0.2656, 0.7369, 0.6312], ["Al", 0.8122, 0.3891, 0.6703], ["O", 0.4068, 0.1769, 0.7177], ["O", 0.6416, 0.3195, 0.691], ["Al", 0.5472, 0.1708, 0.5143], ["O", 0.5492, 0.2505, 0.7991], ["O", 0.3627, 0.4469, 0.5832], ["O", 0.1619, 0.5424, 0.7774], ["O", 0.9239, 0.6231, 0.365], ["O", 0.9143, 0.267, 0.8138], ["Y", 0.4155, 0.3463, 0.7677], ["O", 0.9692, 0.132, 0.3789], ["O", 0.8775, 0.3229, 0.22], ["O", 0.4606, 0.9673, 0.6295], ["O", 0.93, 0.4366, 0.72], ["O", 0.7291, 0.1026, 0.33], ["Al", 0.0925, 0.5779, 0.5165], ["O", 0.0031, 0.2439, 0.5597], ["Al", 0.652, 0.3903, 0.8338], ["O", 0.5905, 0.2267, 0.4508], ["O", 0.866, 0.6538, 0.7442], ["O", 0.0944, 0.9043, 0.794], ["O", 0.7917, 0.8094, 0.806], ["O", 0.1788, 0.6975, 0.5615], ["Al", 0.8714, 0.2795, 0.5705], ["Y", 0.2523, 0.9516, 0.7289], ["Al", 0.128, 0.8327, 0.8537], ["O", 0.2979, 0.8256, 0.4574], ["Y", 0.5558, 0.6265, 0.6006], ["Y", 0.1444, 0.345, 0.8136], ["O", 0.9981, 0.0874, 0.8241], ["O", 0.2193, 0.5399, 0.495], ["Al", 0.8916, 0.2176, 0.3542], ["Al", 0.9039, 0.4036, 0.2763], ["Y", 0.1355, 0.0788, 0.3732], ["O", 0.306, 0.6301, 0.4022], ["Al", 0.65, 0.691, 0.3586], ["O", 0.0435, 0.8671, 0.4124], ["O", 0.8951, 0.0134, 0.7253], ["O", 0.1987, 0.7867, 0.3576], ["O", 0.7104, 0.2131, 0.5367], ["O", 0.9338, 0.4466, 0.5457], ["Al", 0.2784, 0.6582, 0.8223], ["O", 0.3893, 0.0415, 0.5347], ["Y", 0.8891, 0.6822, 0.445], ["Al", 0.5649, 0.3716, 0.4608], ["O", 0.0951, 0.2043, 0.6457], ["Al", 0.4958, 0.3128, 0.6628], ["O", 0.7321, 0.647, 0.3168], ["Al", 0.9093, 0.5276, 0.8619], ["O", 0.1759, 0.7447, 0.7089], ["Al", 0.9176, 0.079, 0.4448], ["Al", 0.1043, 0.5701, 0.7203], ["O", 0.13, 0.0261, 0.6944], ["Al", 0.3264, 0.9073, 0.3987], ["O", 0.0068, 0.9786, 0.5843], ["O", 0.2081, 0.9131, 0.6258], ["Al", 0.8883, 0.8546, 0.5407], ["Al", 0.0772, 0.156, 0.5838], ["O", 0.7341, 0.4887, 0.4798], ["O", 0.7094, 0.9999, 0.8093], ["O", 0.2195, 0.7549, 0.8499], ["O", 0.7444, 0.4367, 0.8925], ["Al", 0.1362, 0.0648, 0.8356], ["O", 0.4278, 0.659, 0.6562], ["O", 0.9558, 0.2432, 0.4662], ["O", 0.6172, 0.8597, 0.7221], ["O", 0.1653, 0.2911, 0.7374], ["Y", 0.6569, 0.0467, 0.6623], ["O", 0.4939, 0.9808, 0.3761], ["Y", 0.2559, 0.4195, 0.6592], ["Y", 0.836, 0.3462, 0.4667], ["Al", 0.5534, 0.9168, 0.7717], ["O", 0.6143, 0.4119, 0.38], ["Al", 0.8524, 0.9801, 0.7914], ["O", 0.3144, 0.5366, 0.8507], ["O", 0.7507, 0.6979, 0.5616], ["O", 0.5701, 0.4804, 0.8304], ["Al", 0.9115, 0.7579, 0.7941], ["H", 0.7918, 0.2424, 0.2149], ["H", 0.2586, 0.6327, 0.2769], ["H", 0.0175, 0.647, 0.2601], ["H", 0.3187, 0.3022, 0.3091], ["H", 0.9196, 0.3089, 0.8461], ["H", 0.7487, 0.0955, 0.8169], ["H", 0.714, 0.4612, 0.9226], ["H", 0.0692, 0.4933, 0.9092]]}, "structure_after_r2scan": {"lattice_angstrom": [[11.424, 0.0, 0.0], [-5.712, 9.894, 0.0], [0.0, 0.0, 26.869]], "sites_fractional": [["W", 0.1989, 0.744, 0.0527], ["Se", 0.867, 0.4092, 0.9922], ["Se", 0.8659, 0.4121, 0.1158], ["W", 0.3652, 0.077, 0.0531], ["Se", 0.0326, 0.7439, 0.99], ["Se", 0.0326, 0.7439, 0.1149], ["W", 0.1986, 0.2437, 0.0535], ["Se", 0.8662, 0.9115, 0.9904], ["Se", 0.8657, 0.9101, 0.115], ["W", 0.3664, 0.577, 0.0529], ["Se", 0.0326, 0.2442, 0.9911], ["Se", 0.0316, 0.243, 0.116], ["W", 0.5317, 0.91, 0.0526], ["Se", 0.1986, 0.5761, 0.9912], ["Se", 0.2, 0.5779, 0.1152], ["W", 0.5311, 0.4092, 0.0533], ["Se", 0.1991, 0.0784, 0.9911], ["Se", 0.1982, 0.0762, 0.1154], ["W", 0.699, 0.745, 0.0527], ["Se", 0.365, 0.4094, 0.9908], ["Se", 0.3656, 0.4106, 0.1155], ["W", 0.8658, 0.0772, 0.0531], ["Se", 0.5319, 0.7436, 0.9901], ["Se", 0.5327, 0.7442, 0.1149], ["W", 0.6992, 0.2441, 0.0538], ["Se", 0.3649, 0.9108, 0.9904], ["Se", 0.3654, 0.91, 0.1149], ["W", 0.8666, 0.5774, 0.0529], ["Se", 0.5324, 0.2432, 0.9911], ["Se", 0.5318, 0.2434, 0.1157], ["W", 0.0323, 0.9104, 0.0526], ["Se", 0.6978, 0.5768, 0.9915], ["Se", 0.6991, 0.5776, 0.1148], ["W", 0.0323, 0.4099, 0.054], ["Se", 0.6992, 0.078, 0.991], ["Se", 0.6983, 0.0761, 0.1152], ["Y", 0.6114, 0.2033, 0.3614], ["O", 0.4592, 0.5562, 0.761], ["O", 0.9852, 0.5451, 0.455], ["Al", 0.06, 0.9174, 0.6383], ["Al", 0.0418, 0.7916, 0.3557], ["O", 0.8552, 0.547, 0.6479], ["O", 0.8131, 0.4121, 0.812], ["O", 0.0612, 0.0879, 0.4599], ["O", 0.6047, 0.4231, 0.6084], ["Al", 0.8441, 0.3139, 0.7689], ["O", 0.0636, 0.9299, 0.3247], ["O", 0.9071, 0.8126, 0.6671], ["O", 0.758, 0.951, 0.6384], ["Al", 0.4511, 0.387, 0.3758], ["O", 0.1893, 0.1809, 0.5514], ["Al", 0.3574, 0.012, 0.6012], ["Al", 0.8211, 0.6469, 0.6893], ["O", 0.4523, 0.7668, 0.808], ["O", 0.8122, 0.2883, 0.3889], ["Al", 0.6168, 0.9424, 0.364], ["Al", 0.386, 0.6271, 0.3456], ["O", 0.464, 0.5289, 0.3477], ["O", 0.4702, 0.9841, 0.748], ["O", 0.7413, 0.3685, 0.2977], ["Al", 0.3605, 0.2711, 0.5684], ["O", 0.2613, 0.5897, 0.302], ["O", 0.4114, 0.3634, 0.4379], ["O", 0.9447, 0.7485, 0.5155], ["O", 0.2843, 0.0157, 0.4214], ["O", 0.3905, 0.1767, 0.6158], ["O", 0.7159, 0.1667, 0.7413], ["Y", 0.7954, 0.5385, 0.5648], ["Al", 0.3231, 0.6589, 0.4582], ["O", 0.8055, 0.8968, 0.4917], ["O", 0.6973, 0.7023, 0.4124], ["O", 0.7111, 0.9557, 0.4184], ["Al", 0.5563, 0.1692, 0.7433], ["O", 0.44, 0.4026, 0.6832], ["Y", 0.0815, 0.5478, 0.3569], ["O", 0.7936, 0.2524, 0.6315], ["Al", 0.7521, 0.5099, 0.3281], ["Y", 0.1254, 0.2863, 0.4951], ["O", 0.2663, 0.2193, 0.8234], ["O", 0.3323, 0.2375, 0.3437], ["O", 0.1442, 0.514, 0.6602], ["O", 0.9554, 0.6826, 0.8528], ["Al", 0.6579, 0.8035, 0.4535], ["Y", 0.1744, 0.8963, 0.4878], ["O", 0.1674, 0.9648, 0.8869], ["Al", 0.0678, 0.1199, 0.7087], ["O", 0.554, 0.7748, 0.3421], ["Y", 0.534, 0.6319, 0.833], ["O", 0.47, 0.2696, 0.523], ["O", 0.9783, 0.3421, 0.3148], ["Al", 0.7863, 0.8679, 0.6863], ["O", 0.0128, 0.4526, 0.8815], ["Al", 0.5215, 0.667, 0.7114], ["O", 0.011, 0.5521, 0.269], ["O", 0.6733, 0.6752, 0.6869], ["O", 0.492, 0.7195, 0.4714], ["Y", 0.25, 0.7183, 0.6262], ["Al", 0.8108, 0.3844, 0.6702], ["O", 0.4079, 0.1634, 0.7167], ["O", 0.6442, 0.3137, 0.6951], ["Al", 0.5252, 0.1464, 0.5128], ["O", 0.5457, 0.2363, 0.8005], ["O", 0.3527, 0.4155, 0.5871], ["O", 0.1678, 0.531, 0.7745], ["O", 0.9124, 0.6113, 0.3596], ["O", 0.9227, 0.2558, 0.8114], ["Y", 0.4174, 0.3337, 0.7649], ["O", 0.958, 0.1205, 0.3794], ["O", 0.8534, 0.2856, 0.2149], ["O", 0.4448, 0.9455, 0.6333], ["O", 0.9291, 0.4219, 0.7197], ["O", 0.7163, 0.0863, 0.3282], ["Al", 0.0735, 0.5561, 0.5125], ["O", 0.9704, 0.2139, 0.5612], ["Al", 0.6506, 0.3772, 0.8339], ["O", 0.5761, 0.2152, 0.4497], ["O", 0.8647, 0.64, 0.7493], ["O", 0.0961, 0.8928, 0.7967], ["O", 0.7932, 0.7988, 0.8112], ["O", 0.1537, 0.6895, 0.5539], ["Al", 0.8445, 0.2578, 0.5693], ["Y", 0.2532, 0.938, 0.7279], ["Al", 0.1312, 0.8195, 0.8556], ["O", 0.2823, 0.792, 0.4542], ["Y", 0.5476, 0.5794, 0.6109], ["Y", 0.1518, 0.333, 0.8145], ["O", 0.0037, 0.0766, 0.8316], ["O", 0.1974, 0.5139, 0.4929], ["Al", 0.8789, 0.2013, 0.3525], ["Al", 0.8865, 0.377, 0.2696], ["Y", 0.1327, 0.0668, 0.3846], ["O", 0.2794, 0.5947, 0.3959], ["Al", 0.636, 0.6737, 0.3506], ["O", 0.0288, 0.8376, 0.4186], ["O", 0.9, 0.0006, 0.7329], ["O", 0.1865, 0.7729, 0.3565], ["O", 0.6874, 0.1879, 0.5353], ["O", 0.9199, 0.4262, 0.544], ["Al", 0.28, 0.6453, 0.8207], ["O", 0.3759, 0.0077, 0.536], ["Y", 0.8573, 0.6504, 0.4413], ["Al", 0.5413, 0.352, 0.4666], ["O", 0.0764, 0.1867, 0.6492], ["Al", 0.5048, 0.3025, 0.6593], ["O", 0.721, 0.6345, 0.3081], ["Al", 0.9077, 0.5134, 0.863], ["O", 0.174, 0.7309, 0.7058], ["Al", 0.8921, 0.0578, 0.4432], ["Al", 0.1033, 0.5567, 0.7182], ["O", 0.1333, 0.0158, 0.6931], ["Al", 0.3149, 0.8887, 0.398], ["O", 0.9862, 0.9534, 0.5848], ["O", 0.1931, 0.8929, 0.6221], ["Al", 0.8642, 0.8351, 0.5406], ["Al", 0.042, 0.1286, 0.5884], ["O", 0.7085, 0.4706, 0.486], ["O", 0.7111, 0.9896, 0.8125], ["O", 0.2194, 0.7386, 0.8496], ["O", 0.7408, 0.4319, 0.8933], ["Al", 0.1436, 0.0545, 0.8397], ["O", 0.4205, 0.6389, 0.6585], ["O", 0.9205, 0.2162, 0.4676], ["O", 0.6177, 0.8486, 0.724], ["O", 0.1761, 0.2767, 0.7382], ["Y", 0.6504, 0.0379, 0.6638], ["O", 0.4802, 0.9698, 0.3738], ["Y", 0.2495, 0.4016, 0.6617], ["Y", 0.8111, 0.3266, 0.4661], ["Al", 0.5568, 0.9084, 0.7737], ["O", 0.6167, 0.4074, 0.373], ["Al", 0.8576, 0.9712, 0.7985], ["O", 0.3122, 0.5246, 0.8516], ["O", 0.731, 0.6926, 0.5691], ["O", 0.5711, 0.4689, 0.8284], ["Al", 0.9128, 0.7481, 0.798], ["H", 0.8153, 0.1898, 0.2198], ["H", 0.2501, 0.5882, 0.2668], ["H", 0.0053, 0.6234, 0.2524], ["H", 0.3193, 0.2451, 0.3087], ["H", 0.9252, 0.2943, 0.8441], ["H", 0.749, 0.0861, 0.8171], ["H", 0.7141, 0.4736, 0.9189], ["H", 0.0905, 0.5012, 0.9028]]}, "definitions": "The barrier for holes is the channel's valence edge less the insulator's, and that for electrons is the insulator's conduction edge less the channel's. By our own rule, the glass's valence edge passes over one filled level for every 20 anions, which in oxides usually puts it 0.2 to 0.7 eV under the highest, and with nitrogen can put it further. Its conduction edge passes over up to as many empty levels that are spread over fewer than ten atoms.", "run_times": ["r²SCAN and HSE06 on the channel in our DFT code, 2 runs (3 to 12 atoms): 24 to 45 s each on 16 vCPUs (AMD EPYC, Intel Xeon).", "melt, quench and vibrations of the glass with PET-MAD, 6 runs (115 atoms): 1,015 to 2,264 s each on 4 vCPUs (AMD EPYC, Intel Xeon).", "r²SCAN relaxation of the glass in our DFT code, 6 runs (115 atoms): 102 to 998 s each on 16 vCPUs (AMD EPYC, Intel Xeon).", "levels of the glass in our DFT code, once with HSE06 and twice with dielectric-dependent PBE0, 6 runs (115 atoms): 194 to 282 s each on 16 vCPUs (AMD EPYC, Intel Xeon).", "melt and quench of the film with PET-MAD, 16 runs (147 atoms): 1,697 to 2,931 s each on 4 vCPUs (AMD EPYC).", "relaxation of the sheet on the film with PET-MAD and D3, 16 runs (183 atoms): 533 to 839 s each on 4 vCPUs (AMD EPYC).", "r²SCAN+rVV10 relaxation of the stack in our DFT code, 16 runs (183 atoms): 62 to 148 s each on 16 vCPUs (AMD EPYC, Intel Xeon)."]}